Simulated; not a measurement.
{"formula": "Rb7Th2P6Se21", "space_group": "P-1", "property": "Bader charges", "method": {"name": "r²SCAN+rVV10, with Bader's analysis of the density", "program": "our DFT code", "known_error": "In our tests on over 100 crystals, our DFT code's and VASP's mean charges of an element differed by 0.01 e in the median, and by about 0.3 e at most, in perchlorates, where our DFT code's match a calculation with all the electrons."}, "notes": ["Sites are numbered by element in the order of the structure's list, and are given only where an element's atoms differ by 0.05 e or more.", "A Bader charge is not an oxidation state: in a salt it's usually smaller, and in an alloy it also counts how the atoms share the space.", "Our own script averages the atoms' charges, and gives any maximum of the density on a bond between two like atoms of a non-metal or metalloid to those atoms.", "The values leave out spin–orbit coupling.", "The remaining notes are on the crystal's structure and ground state.", "The gap in r²SCAN+rVV10 is typically 20 to 30% too narrow, by our tests."], "values": {"mean_charges_e": {"Rb": 0.83, "Th": 2.24, "P": 0.49, "Se": -0.63}, "charges_of_unlike_sites_e": {"P1": 0.44, "P2": 0.55, "P3": 0.42, "P4": 0.57, "P5": 0.41, "P6": 0.54, "Se1": -0.62, "Se2": -0.61, "Se3": -0.59, "Se4": -0.62, "Se5": -0.62, "Se6": -0.66, "Se7": -0.68, "Se8": -0.63, "Se9": -0.73, "Se10": -0.59, "Se11": -0.69, "Se12": -0.59, "Se13": -0.56, "Se14": -0.59, "Se15": -0.65, "Se16": -0.56, "Se17": -0.63, "Se18": -0.62, "Se19": -0.66, "Se20": -0.66, "Se21": -0.66}, "mean_basin_volumes_Å3": {"Rb": 29.2, "Th": 22.0, "P": 14.7, "Se": 36.0}}, "structure": {"cell": {"a": 11.493, "b": 12.237, "c": 16.205, "alpha": 86.9, "beta": 75.06, "gamma": 88.41}, "sites": [["Rb", "2i", 0.0172, 0.4944, 0.1771], ["Rb", "2i", 0.086, 0.6698, 0.4077], ["Rb", "2i", 0.1353, 0.8001, 0.9856], ["Rb", "2i", 0.2211, 0.8122, 0.6841], ["Rb", "2i", 0.2319, 0.9904, 0.2516], ["Rb", "2i", 0.4337, 0.3312, 0.1029], ["Rb", "2i", 0.4658, 0.491, 0.6524], ["Th", "2i", 0.3004, 0.139, 0.5076], ["Th", "2i", 0.3547, 0.1854, 0.8518], ["P", "2i", 0.0718, 0.2768, 0.3481], ["P", "2i", 0.0929, 0.1581, 0.7504], ["P", "2i", 0.2445, 0.3527, 0.3554], ["P", "2i", 0.2764, 0.4806, 0.9183], ["P", "2i", 0.4149, 0.9641, 0.9944], ["P", "2i", 0.4227, 0.8543, 0.4086], ["Se", "2i", 0.0692, 0.6012, 0.6119], ["Se", "2i", 0.066, 0.1395, 0.444], ["Se", "2i", 0.077, 0.7577, 0.206], ["Se", "2i", 0.0835, 0.0543, 0.6453], ["Se", "2i", 0.0963, 0.2296, 0.2178], ["Se", "2i", 0.1327, 0.0601, 0.8595], ["Se", "2i", 0.1532, 0.3372, 0.9353], ["Se", "2i", 0.2289, 0.3781, 0.4924], ["Se", "2i", 0.2507, 0.6062, 0.823], ["Se", "2i", 0.2386, 0.9099, 0.4667], ["Se", "2i", 0.2605, 0.2557, 0.6929], ["Se", "2i", 0.2748, 0.0908, 0.0334], ["Se", "2i", 0.278, 0.4956, 0.2721], ["Se", "2i", 0.2793, 0.554, 0.0351], ["Se", "2i", 0.3815, 0.2193, 0.3229], ["Se", "2i", 0.4017, 0.8151, 0.0741], ["Se", "2i", 0.4177, 0.7749, 0.2913], ["Se", "2i", 0.4415, 0.9431, 0.8569], ["Se", "2i", 0.454, 0.4007, 0.8647], ["Se", "2i", 0.4575, 0.0022, 0.6143], ["Se", "2i", 0.4806, 0.7328, 0.4967]], "relaxed_in": "r²SCAN+rVV10", "starting_structure": "a calculated one from the Materials Project"}, "ground_state": {"method": "r²SCAN+rVV10", "program": "our DFT code", "energy_above_hull_meV_per_atom": 0, "magnetic_order": "none"}, "run_times": {"this_property": ["Our DFT code, r²SCAN+rVV10 single point with Bader charges (72 atoms, 24 k-points): 2.4 min on 16 vCPUs (AMD EPYC)."]}}